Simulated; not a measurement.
{"formula": "MgC2O4·2H2O", "space_group": "Fddd", "property": "large polarons", "method": {"name": "r²SCAN+rVV10, by Fröhlich's model and Feynman's solution of it, from the band masses, the Born charges and the vibrations at Γ, with the response to a field in r²SCAN", "program": "dft", "known_error": "In our tests on six simple semiconductors and halides, the electrons' coupling lay within 20% of the value that follows from measurements in five (listed by Devreese, arXiv:cond-mat/0004497) and was half of it in CuCl (whose measured phonon we took from memory), and holes, edges of d or f bands and compounds of Pb, Bi or Po weren't tested."}, "notes": ["Masses are in electron masses, at the polar phonons' energy from each band edge, and α is the Fröhlich coupling. The model leaves out short-range forces, which can trap a carrier whatever its α.", "Here k is in the reciprocal vectors of the cell that is given.", "The remaining notes are on the crystal's structure and ground state.", "The gap in r²SCAN+rVV10 is typically 20 to 30% too narrow, by our tests."], "caution": "Some of these results are doubtful; see the notes after them.", "values": {"electron_frohlich_coupling": null, "electron_polaron_binding_meV": null, "electron_polaron_mass_m_e": null, "hole_frohlich_coupling": null, "hole_polaron_binding_meV": null, "hole_polaron_mass_m_e": null, "mean_longitudinal_polar_phonon_meV": null}, "structure": {"origin_choice": 2, "cell": {"a": 5.388, "b": 12.239, "c": 15.294}, "sites": [["Mg", "8a", 0.125, 0.125, 0.125], ["H", "32h", 0.1054, 0.3366, 0.0728], ["C", "16g", 0.125, 0.125, 0.574], ["O", "16f", 0.125, 0.2915, 0.125], ["O", "32h", 0.0828, 0.3723, 0.7872]], "relaxed_in": "r²SCAN+rVV10", "starting_structure": "a measured one from the Crystallography Open Database"}, "ground_state": {"method": "r²SCAN+rVV10", "program": "dft", "energy_above_hull_meV_per_atom": 40, "magnetic_order": "none"}, "notes_on_the_results": {"notes": ["A vibration at Γ is imaginary, at 67i cm⁻¹, so the crystal would distort. That vibration's kinetic energy is 79% O and 11% Mg.", "ε∞ is 2.27. What follows is for the undistorted crystal, and leaves out any vibration that stays imaginary with the long wave's own field. By the others, 1/ε∞ − 1/ε₀, as a mean over directions, is 0.255. The longitudinal polar modes that screen most lie between 12 and 211 meV. One mean stands for them only roughly. Of all this, only ε∞ counts as a value.", "Electrons, at Γ: the conductivity mass is 3.7, and α uses ⟨√m⟩² = 4.1. Summed over the polar modes, α is 9.33, and with a mean phonon of 51 meV the length √(ħ/2mω) is 4.3 Å. The polaron is bound by 620 meV, and its mass is 690. With the band's anisotropy, the coupling is taken to add to the polaron's mass as α = 11.03 would in a round band. By direction and band, the masses run from about 2.4 to 11 or more, so one mass stands for them only roughly. The polaron's binding and mass are unsure, since so strongly coupled a carrier may well trap itself and hop, which a large polaron's model doesn't describe. None of these numbers for the electrons counts as a value, since the crystal would distort.", "Holes, at a point near k = (0.58, 0, 0): the conductivity mass is 5.1, and α uses ⟨√m⟩² = 6.0. Summed over the polar modes, α is 11.48, and with a mean phonon of 51 meV the length √(ħ/2mω) is 3.5 Å. The polaron is bound by 851 meV, and its mass is 2100. With the band's anisotropy, the coupling is taken to add to the polaron's mass as α = 13.01 would in a round band. By direction and band, the masses run from about 3.5 to 15 or more, so one mass stands for them only roughly. The polaron's binding and mass are unsure, since so strongly coupled a carrier may well trap itself and hop, which a large polaron's model doesn't describe. None of these numbers for the holes counts as a value, since the crystal would distort."]}, "run_times": {"this_property": ["r²SCAN+rVV10 finite-difference Γ-point phonons with their ground state (26 atoms, 45 k-points): 67 s on 16 vCPUs (AMD EPYC).", "r²SCAN DFPT permittivity and Born charges with their ground state (26 atoms, 45 k-points, further k-points of its own for the field's response): 12 s on 16 vCPUs (AMD EPYC).", "r²SCAN+rVV10 single point with band energies, 2 runs (26 atoms, 45 k-points): 6 s (bands at 56 k-points) and 7 s (bands at 98 k-points) on 16 vCPUs.", "r²SCAN+rVV10 single point with band energies (26 atoms, 45 k-points, bands at 1 k-point): 10 s on 4 vCPUs (AMD EPYC).", "Together these used 25 vCPU-minutes."]}}